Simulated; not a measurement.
{"formula": "LiNpF6", "space_group": "Fm-3m", "property": "magnetic ground state among collinear orders", "method": {"name": "r²SCAN", "program": "dft", "known_error": "On compounds of Ce, Yb and the actinides in our tests, it told rightly whether a magnet has a net moment or is an antiferromagnet in 29 of 41, and gave moments to 30 of 43 that have no magnetic order."}, "notes": ["The moments are spins alone, and a site's is that within a sphere whose radius is about 0.4 of its atom's shortest bond.", "The values with spin–orbit coupling rest on a further run, with no atom moved and the spins started along c. All the others leave it out. A small change in an actinide's spin doesn't show that the coupling matters little.", "A partly filled 5f shell has several states in r²SCAN, and a calculation can end in one that is up to 0.1 eV per atom above the lowest, with another gap and another ranking of the magnetic orders.", "The moments on neptunium are the spins alone, without the orbital moment, which opposes the spin and is usually as large or larger. The real moments on neptunium, and their order, may be quite different, or they may vanish.", "r²SCAN puts the filled 5f levels of neptunium too high and the empty ones too low, so the real gap may be much wider than r²SCAN's, as it was by 1.5 to 2 eV in our tests of three dioxides.", "With spin–orbit coupling a gap in r²SCAN is usually too narrow, so it needn't be nearer the real one than the gap without."], "caution": "Some of these results are doubtful; see the notes after them.", "structure": {"cell": {"a": 8.164}, "sites": [["Li", "4a", 0, 0, 0], ["Np", "4b", 0.5, 0.5, 0.5], ["F", "24e", 0.2469, 0, 0]], "relaxed_in": "r²SCAN", "starting_structure": "a calculated one, made by putting other elements into a structure from the Materials Project or the Crystallography Open Database and relaxing it with the learned potential PET-OMat"}, "values": {"magnetic_order": "ferromagnetic", "kind_of_order_is_decided_in_this_method": false, "net_moment_μB_per_formula_unit": 2.0, "magnetisation_T": 0.17, "site_moments_μB": {"Np": 1.77}, "with_spin_orbit": {"sizes_of_spin_moments_μB": {"Np": 1.65}, "net_spin_moment_μB_per_formula_unit": 1.88}, "without_it_on_the_same_k_points": {"sizes_of_spin_moments_μB": {"Np": 1.77}, "net_spin_moment_μB_per_formula_unit": 2.0}, "list_of_orders_from_another_structure_or_filling": [{"order": "parallel spins", "energy_meV_per_magnetic_atom": 0}, {"order": "spins opposed in none of the Np–Np pairs at 5.73 Å and all at 5.81 Å", "energy_meV_per_magnetic_atom": 0.2}, {"order": "spins opposed in 2/3 of the Np–Np pairs at 5.73 Å and 1/3 at 5.81 Å", "energy_meV_per_magnetic_atom": 0.2}, {"order": "spins opposed in 2/3 of the Np–Np pairs at 5.73 Å and 2/3 at 5.81 Å", "energy_meV_per_magnetic_atom": 0.2}]}, "ground_state": {"method": "r²SCAN", "program": "dft", "energy_above_hull_meV_per_atom": 0}, "notes_on_the_results": {"notes": ["By their coarse meshes of k-points, the list's energies can be several meV off.", "The runs in the list of orders had another structure, spin state or filling of the orbitals than the ground state, so their energies don't measure the coupling of its spins.", "The lowest orders that were compared lie within 1 meV per magnetic atom of each other, so in this method the crystal would order only below about 10 K, if at all, unless other pairs of spins couple more strongly.", "The magnetic order is undecided, since the lowest states are too close to rank with confidence. One of them has opposed spins and no net moment, and the values are for another.", "This is the lowest state found from 12 collinear starts. The list's distances and energies, per Np, are from rougher runs with fewer k-points, on one structure close to the final one. With the two compared states relaxed and with the full k-points, the best other state (spins opposed in 2/3 of the pairs at 5.73 Å and 1/3 at 5.81 Å) lies 0.1 meV per Np higher.", "Parallel spins gain 494 meV per Np on leaving the crystal's symmetry, under which the electrons share a degenerate level's orbitals equally. That comes from filling some of those orbitals rather than others, together with the distortion, and mostly from the filling if the atoms hardly move.", "Spin–orbit coupling, which the search of orders leaves out, splits an f shell's levels by itself, so the real crystal may gain nothing by distorting.", "A distortion to a lower symmetry strains the crystal by up to 1.4% and shifts atoms by up to 0.02 Å, which is averaged out in the structure that is given."]}}